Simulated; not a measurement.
{"formula": "BaMgO2", "space_group": "Cmcm", "property": "phonon spectrum", "method": {"name": "harmonic phonons by finite displacements in r²SCAN", "program": "The DFT code for the forces and phonopy 4.13 for the interpolation, with our own scripts for the force constants and sums", "known_error": "In our tests of r²SCAN on insulators without moments, the highest optical frequency at Γ, without any longitudinal shift, was typically 1.3% from the measured one (91 crystals) and the entropy at 298 K 1.2% (62), with nine in ten within about 6 and 4%, but one soft polar mode was 30% too low."}, "notes": ["The force constants are from frozen waves at 12 distinct wavevectors, on a superlattice that is at least 13 Å across.", "The LO–TO splitting is from Born charges and ε∞ found by perturbation theory with r²SCAN.", "The optical frequencies at Γ are without the shift of the longitudinal modes.", "The sums over the modes are given whether or not the crystal survives to each temperature, and leave out anharmonicity and thermal expansion.", "An instability between the calculated wavevectors could be missed, as could a weak one to a uniform strain.", "The Debye temperature is that of a Debye spectrum with the same mean frequency, and can lie far from the usual one, which rests on the sound waves.", "The dispersion's lines are in the reciprocal axes of the conventional cell, and run from Γ up to the wave that doubles the primitive cell. A point with * is interpolated, which is least sure for the lowest branches, and can make a real mode imaginary. At ζ = 0 the longitudinal modes have their shift for that direction.", "Wavevectors q are in the reciprocal axes of the conventional cell. After ≡ comes the shortest equivalent one.", "The remaining notes are on the crystal's structure and ground state.", "The gap in r²SCAN is typically 20 to 30% too narrow, by our tests."], "caution": "The crystal's structure or ground state is in some doubt; see the notes after the results.", "values": {"has_imaginary_modes": false, "highest_frequency_cm-1": 699, "optical_frequencies_at_gamma_cm-1": [78, 84, 88, 109, 143, 185, 190, 193, 221, 234, 275, 293, 317, 400, 422, 438, 462, 467, 472, 606, 666], "highest_longitudinal_frequency_at_gamma_cm-1": 699, "frequencies_at_zone_boundary_cm-1": {"q = (1, 0, 0) ≡ (0, 1, 0)": [30, 44, 75, 89, 124, 125, 141, 160, 164, 180, 194, 197, 222, 268, 324, 351, 354, 426, 462, 468, 506, 531, 606, 689], "q = (1/2, 1/2, 0)": [65, 73, 84, 85, 137, 159, 183, 186, 203, 207, 240, 283, 300, 311, 350, 377, 379, 403, 405, 432, 490, 498, 605, 647], "q = (1/2, 1/2, 1/2)": [70, 70, 86, 86, 147, 147, 181, 181, 240, 240, 267, 267, 290, 290, 366, 366, 396, 396, 413, 413, 489, 489, 631, 631], "q = (0, 0, 1/2)": [70, 70, 76, 76, 101, 101, 150, 150, 153, 153, 258, 258, 263, 263, 303, 303, 429, 429, 459, 459, 465, 465, 665, 665], "q = (1, 0, 1/2) ≡ (0, 1, 1/2)": [71, 71, 87, 87, 121, 121, 160, 160, 169, 169, 252, 252, 266, 266, 299, 299, 360, 360, 465, 465, 530, 530, 647, 647]}, "dispersion_cm-1": {"(ζ, 0, 0)": {"ζ = 0": [0, 0, 0, 78, 84, 88, 109, 185, 185, 190, 193, 221, 234, 293, 317, 325, 400, 422, 438, 467, 472, 590, 606, 666], "ζ = 1/4*": [57, 58, 78, 97, 121, 121, 143, 190, 211, 217, 230, 266, 281, 298, 300, 361, 367, 390, 425, 448, 482, 568, 606, 655], "ζ = 1/2": [64, 73, 80, 87, 139, 160, 185, 186, 204, 211, 231, 285, 299, 310, 352, 375, 382, 397, 405, 439, 481, 504, 605, 647], "ζ = 3/4*": [50, 85, 90, 103, 119, 127, 156, 159, 187, 195, 202, 269, 272, 309, 329, 342, 375, 416, 424, 455, 502, 505, 607, 666], "ζ = 1": [30, 44, 75, 89, 124, 125, 141, 160, 164, 180, 194, 197, 222, 268, 324, 351, 354, 426, 462, 468, 506, 531, 606, 689]}, "(0, ζ, 0)": {"ζ = 0": [0, 0, 0, 78, 84, 88, 109, 143, 190, 193, 221, 234, 255, 275, 293, 317, 421, 438, 462, 467, 472, 519, 606, 699], "ζ = 1/4*": [15, 18, 41, 78, 84, 93, 112, 145, 188, 192, 221, 227, 245, 274, 299, 323, 409, 437, 462, 467, 481, 520, 606, 698], "ζ = 1/2": [25, 32, 77, 78, 86, 107, 119, 151, 184, 189, 212, 222, 224, 272, 310, 335, 386, 433, 462, 468, 495, 523, 606, 694], "ζ = 3/4*": [29, 41, 76, 89, 108, 125, 127, 159, 173, 184, 201, 204, 222, 269, 319, 347, 365, 428, 462, 468, 503, 528, 606, 690], "ζ = 1": [30, 44, 75, 89, 124, 125, 141, 160, 164, 180, 194, 197, 222, 268, 324, 351, 354, 426, 462, 468, 506, 531, 606, 689]}, "(0, 0, ζ)": {"ζ = 0": [0, 0, 0, 78, 84, 109, 123, 143, 185, 193, 221, 234, 240, 275, 293, 400, 400, 422, 438, 462, 467, 472, 666, 666], "ζ = 1/8*": [16, 21, 39, 78, 87, 107, 128, 143, 182, 186, 227, 236, 241, 274, 291, 392, 404, 417, 447, 462, 467, 470, 666, 666], "ζ = 1/4*": [35, 41, 70, 78, 94, 102, 138, 143, 173, 173, 238, 243, 250, 270, 285, 368, 414, 420, 456, 463, 466, 467, 665, 666], "ζ = 3/8*": [56, 58, 76, 91, 92, 100, 145, 146, 160, 163, 249, 252, 265, 269, 278, 336, 424, 426, 459, 462, 463, 466, 665, 665], "ζ = 1/2": [70, 70, 76, 76, 101, 101, 150, 150, 153, 153, 258, 258, 263, 263, 303, 303, 429, 429, 459, 459, 465, 465, 665, 665]}}, "density_of_states": {"bin_width_cm-1": 40, "percent_of_modes": [0, 8, 12, 8, 9, 8, 7, 7, 7, 6, 6, 5, 7, 1, 0, 4, 4, 0]}, "mean_frequency_cm-1": 290, "mean_frequency_by_element_cm-1": {"Ba": 104, "Mg": 365, "O": 347}, "debye_temperature_of_the_mean_frequency_K": 557, "widest_gap_cm-1": 15, "branch_groups": [{"branches": 22, "range_cm-1": [0, 590], "kinetic_energy_percent": {"O": 47, "Ba": 27, "Mg": 25}}, {"branches": 2, "range_cm-1": [605, 699], "kinetic_energy_percent": {"O": 79, "Mg": 21}}], "zero_point_energy_meV_per_atom": 54.0, "vibrational_free_energy_meV_per_atom": {"50 K": 54, "100 K": 51, "200 K": 39, "298 K": 18, "600 K": -84, "1000 K": -277}, "vibrational_entropy_J_per_K_mol_atoms": {"50 K": 2.2, "100 K": 7.1, "200 K": 16.5, "298 K": 24.1, "600 K": 39.8, "1000 K": 52.1}, "isochoric_heat_capacity_J_per_K_mol_atoms": {"50 K": 4.4, "100 K": 10.0, "200 K": 17.3, "298 K": 20.6, "600 K": 23.7, "1000 K": 24.5}, "isochoric_specific_heat_at_298_K_J_per_g_K": 0.426, "mean_on_site_force_constant_N_per_m": {"Ba": 109, "Mg": 215, "O": 137}, "rms_displacement_along_one_axis_at_298_K_Å": {"Ba": 0.088, "Mg": 0.076, "O": 0.096}, "rms_displacement_along_one_axis_at_0_K_Å": {"Ba": 0.037, "Mg": 0.048, "O": 0.062}, "rms_displacement_by_axis_at_298_K_Å": {"Ba": {"a": 0.076, "b": 0.084, "c": 0.101}, "Mg": {"a": 0.08, "b": 0.073, "c": 0.074}, "O": {"a": 0.089, "b": 0.091, "c": 0.106}}}, "structure": {"cell": {"a": 3.484, "b": 12.075, "c": 5.985}, "sites": [["Ba", "4c", 0, 0.3717, 0.25], ["Mg", "4c", 0, 0.1039, 0.25], ["O", "4a", 0, 0, 0], ["O", "4c", 0, 0.6887, 0.25]], "relaxed_in": "r²SCAN", "starting_structure": "a calculated one from the Open Quantum Materials Database"}, "ground_state": {"method": "r²SCAN", "program": "dft", "energy_above_hull_meV_per_atom": 72, "magnetic_order": "none"}, "notes_on_the_results": {"notes": ["The zone's boundary is listed only where a wave doubles the cell. The softest mode there has 82% of its kinetic energy on Ba and 10% on O, and moves the atoms mostly along c.", "The remaining notes are on the crystal's structure and ground state.", "The crystal's relaxation began in space group Pnma with 16 atoms in the primitive cell, and ended within 0.03 Å of the higher symmetry of space group Cmcm.", "Another structure of this formula, one from the Materials Project in space group P3_121, lies 17 meV per atom below the crystal."]}, "run_times": {"this_property": ["r²SCAN single point, 39 runs: from 8 s (8 atoms, 96 k-points) to 30 s (16 atoms, 48 k-points) on 4 vCPUs (AMD EPYC), summing to 13 min.", "r²SCAN single point, 39 runs (32 atoms, 24 k-points): 11 to 20 s each on 16 vCPUs (AMD EPYC), summing to 10 min.", "r²SCAN DFPT permittivity and Born charges with their ground state (8 atoms, 80 k-points, further k-points of its own for the field's response): 18 s on 4 vCPUs (AMD EPYC).", "phonopy, phonon spectrum and thermal properties from given force constants (8 atoms): 2 s on 4 vCPUs (AMD EPYC).", "phonopy, phonon density of states from given force constants (8 atoms): 2 s on 4 vCPUs (AMD EPYC).", "phonopy, phonon dispersion from given force constants (8 atoms): 2 s on 4 vCPUs (AMD EPYC).", "Together these used 3.6 vCPU-hours."]}}